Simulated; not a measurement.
{"formula": "HoMnO3", "space_group": "P6_3cm", "property": "the elastic constants, and the bulk, shear and Young's moduli", "method": {"name": "small strains, starting from the crystal as relaxed in r²SCAN+D3", "program": "our DFT code", "run_in": "r²SCAN+D3", "as_run": ["Our DFT code strained the relaxed crystal, in r²SCAN+D3."], "in_general": "The cell is strained slightly along each independent direction, its atoms are relaxed, and the elastic constants are read from the stresses, in the ground state's own method and magnetic order. The moduli are Hill's means for a dense polycrystal at 0 K. They say how a perfect crystal gives at first, and nothing of when it yields or breaks. Our DFT code, VASP or ABINIT gives the forces and stresses, and our own scripts fit the constants to them. Outside our DFT code they also relax the atoms, and they correct VASP's stress for its cutoff.", "caveats": ["Our PAW files hold the 4f electrons of Ho in the core, as those of a trivalent ion, so its 4f moments and levels are left out unless a method treats that shell by name."]}, "notes": ["Our DFT code strained the relaxed crystal, in r²SCAN+D3."], "structure": {"cell": {"a": 6.062, "c": 11.393}, "sites": [["Ho", "2a", 0, 0, 0], ["Ho", "4b", "1/3", "2/3", 0.0468], ["Mn", "6c", 0.3337, 0, 0.2769], ["O", "2a", 0, 0, 0.3002], ["O", "4b", "1/3", "2/3", 0.257], ["O", "6c", 0.3045, 0, 0.1137], ["O", "6c", 0.3614, 0, 0.4398]], "relaxed_in": "r²SCAN+D3", "starting_structure": "a measured one from the Crystallography Open Database"}, "values": {"bulk_modulus_in_GPa": 177, "shear_modulus_in_GPa": 80, "Young's_modulus_in_GPa": 208}, "notes_on_the_results": {"notes": ["Elastic constants in GPa (atoms relaxed under strains of about 1%, x along a and y in the plane of a and b, averaged over magnetic domains): C₁₁ = 240, C₁₂ = 121, C₁₃ = 137, C₃₃ = 352, C₄₄ = 104.", "A polycrystal, by Hill's mean: bulk modulus 177 GPa, shear modulus 79.6 GPa, Young's modulus 208 GPa, Poisson's ratio 0.30."], "on_the_method": {"caveats": ["Its ground state is ferrimagnetic by opposed spins, unequal in size or number, on sites that are all alike in the starting structure."]}}, "run_times": {"this_calculation": ["Our DFT code, r²SCAN+D3 relaxation in a fixed cell for the elastic constants, 7 runs (30 atoms, 75 k-points, spin-polarised): from 56 s (2 steps) to 3.0 min (5 steps) on 16 vCPUs, summing to 13 min."]}}